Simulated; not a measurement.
{"fragment": "O", "formula": "O", "covered_by": "N(CH3)2*, 4 in the cell, or 3.6 a nm²", "face": "Mo(321)", "about": "Part of a network of reactions for the thermal atomic layer deposition of Mo on itself. The slab was cut from the crystal at rev-vdW-DF2's lattice (a = 3.149 Å), and is 8.2 Å thick, with its lowest 45% of atoms held. It has narrow (110) terraces, between close-packed steps. In rev-vdW-DF2's tests of this slab with Cl, CO and an adatom, a finer k-mesh than the energies' moved an energy of adsorption by up to 0.02 eV (0.9%), a wider cell (where the site was the same) by 0.010 eV (0.5%), and more held layers by 0.007 eV (0.4%), where the percentages are of those energies' mean size.", "method": "Plane-wave PAW DFT in our DFT code. rev-vdW-DF2 made the structures and vibrations, from starts that learned potentials proposed, and r²SCAN+rVV10, optB88-vdW and RPBE are single points on those structures. optB88-vdW is close kin to rev-vdW-DF2, so their agreement shows little. RPBE has no dispersion, so it binds large fragments too weakly, to the slab and to each other. A star marks what is adsorbed. Energies are electronic, with no zero-point energy unless they say so. PET-MAD ran with D3 dispersion. The slab is Mo66, with its lowest 30 atoms held, in a cell of 1.11 nm² by 25 Å, with a dipole correction. Its k-mesh is 2×2 shifted for structures and 3×3 for energies, which are extrapolated from a Gaussian smearing of 0.2 eV. Each energy had a search for lower electronic states. rev-vdW-DF2's also tested for a magnet, and the other methods have spin only where it found one. In a bond or a structure the slab's atoms are marked (s) and the layer's (l), and z is from the slab's highest atom under the layer alone. Atoms count as bonded within 1.22 times the sum of their covalent radii plus 0.1 Å, and hollows of different stacking aren't told apart. Wavenumbers are with the slab held still, so by the reduced mass the stretch of a bond to one of its atoms is too low, by up to about half where that atom is much the lighter. The layer is held still too, so the stretch of a heavy atom's bond to one of its light atoms can be several times too low. The layer's copies are spectators, and whatever the equation names is added to them. Every structure has that same count, which stay whole on the slab but are arranged anew, and its energy is taken against the layer alone, as its own search arranged it, which needn't be the lowest way. What is added can squeeze the spectators into the rest of a small cell, which can cost more than on a wide face at this coverage. Only a metal atom that is added, bare or in a complex, may bond to spectators, and not if one of its ligands is their like. Any other bond to one counts as another species, and so as another step. Whether such a layer would form, or last at a process's temperature, isn't tested here.", "the_layer_alone_in_rev-vdW-DF2": {"copies_by_their_bonds": {"N to 2 Mo": 4}}, "known_errors": ["Against 9 binding energies of H, O and small molecules on Ru, Rh and Ir, derived from measurements, the mean absolute error was 0.33 eV (29% of the mean size) in rev-vdW-DF2, 0.49 (43%) in r²SCAN+rVV10, 0.33 (29%) in optB88-vdW and 0.29 (25%) in RPBE. In rev-vdW-DF2, all of them were too strong. RPBE's error is mostly that of NH₃ and two alkanes, which it binds too weakly or not at all. In rev-vdW-DF2, 7 differences between them of over 0.2 eV (0.61 on average) were 25% off, and 100% had the right sign. So rev-vdW-DF2 missed our pass mark (0.2 eV and 25%, with differences under 50% off and 85% right in sign). Trends between faces are barely tested. No measured case had a halogen, a precursor or a large ligand, or was on Mo or a compound.", "That check is of clean faces. Among spectators only two values were checked, water's binding among O on Ru and CO's barrier to burning among O on Rh (with 0.44 of a layer, against the measured 0.5), and the mean absolute error was 0.18 eV (20% of the mean size) in rev-vdW-DF2, 0.33 (37%) in r²SCAN+rVV10, 0.18 (21%) in optB88-vdW and 0.27 (30%) in RPBE. These are too few for a pass.", "A lower arrangement may exist. A fragment that is no step's reactant has seldom had such a start.", "Of 161 random states and tops on covered faces, a search twice as long from another seed found one lower by over 0.1 eV for 29 (18%), by 1.12 eV at most, and only a higher one for 25. It found one for 1 of the 2 that had none.", "In 14 random cases with no spin in the narrower cells, VASP's r²SCAN+rVV10 gave the saddles' heights over their two ends within 0.008 eV of this program's on average (1.0% of their mean size), and 0.04 eV at worst."], "search": "The learned potential PET-MAD relaxed 68 starts, and then 32 changes to the lowest. Some were set aside, as a spectator broke up (8 starts). Another learned potential relaxed the lowest again. DFT relaxed 5 of the proposed structures.", "reaction": "H2O(g) → O* + H2(g)", "its_energy_eV": {"covered": {"rev-vdW-DF2": -1.75, "r²SCAN+rVV10": -1.84, "optB88-vdW": -1.85, "RPBE": -1.19, "range": "0.66 eV, 40% of their mean size (0.10 eV without RPBE)", "signs": "agree"}, "clean": {"rev-vdW-DF2": -1.82, "r²SCAN+rVV10": -1.94, "optB88-vdW": -1.89, "RPBE": -1.43}}, "rise_from_the_clean_face_eV": {"rev-vdW-DF2": 0.07, "r²SCAN+rVV10": 0.11, "optB88-vdW": 0.04, "RPBE": 0.23, "range": "0.19 eV, 169% of their mean size (0.07 eV without RPBE)", "signs": "agree"}, "in_rev-vdW-DF2": {"bonded": "O to 3 Mo", "bonded_on_the_clean_face": "O to 3 Mo", "bonds_to_the_slab_Å": {"O1–Mo(s)": [2.02, 2.04, 2.11]}, "bader_charge_e": -1.11, "work_function_eV": {"the_layer_alone": 3.26, "with_it": 3.28}, "wavenumbers_cm-1": "336 360 490", "to_the_nearest_spectators_Å": ["O1–H(l) 2.19", "O1–H(l) 2.65", "O1–H(l) 3.11"], "structure_Å": "O1 0.00 0.00 -0.04; Mo(s) -1.18 -0.80 -1.59; Mo(s) 1.81 -0.22 -0.96; Mo(s) -0.16 1.79 -0.96; H(l) -0.56 -1.13 1.75; H(l) 0.79 1.51 2.00; H(l) -2.52 1.09 1.42"}, "run_times": ["a search for a fragment's layers with the learned potential PET-MAD (156 atoms): 4,475 s on 16 vCPUs (AMD EPYC).", "anneals by molecular dynamics, and relaxations with a learned potential, and not DFT (102 atoms): 119 s on one shared H100.", "relaxations with a learned potential, and not DFT, 2 runs (102 to 103 atoms): 2 s each on one shared H100.", "rev-vdW-DF2 relaxation of a slab in our DFT code, 10 runs (102 to 103 atoms): 91 to 360 s each on 16 vCPUs (AMD EPYC, Intel Xeon).", "rev-vdW-DF2 single point on a slab in our DFT code, with a search for lower electronic states, 3 runs (102 to 103 atoms): 28 to 1,173 s each on 16 vCPUs (AMD EPYC, Intel Xeon).", "a search for a fragment's poses with the learned potential PET-MAD (67 atoms): 57 s on 16 vCPUs (AMD EPYC).", "a search for a fragment's poses among spectators with the learned potential PET-MAD (103 atoms): 789 s on 16 vCPUs (AMD EPYC).", "r²SCAN+rVV10 single point on a slab in our DFT code, with a search for lower electronic states, 2 runs (102 to 103 atoms): 228 to 558 s each on 16 vCPUs (AMD EPYC, Intel Xeon).", "optB88-vdW single point on a slab in our DFT code, with a search for lower electronic states, 2 runs (102 to 103 atoms): 92 to 95 s each on 16 vCPUs (AMD EPYC).", "RPBE single point on a slab in our DFT code, with a search for lower electronic states, 2 runs (102 to 103 atoms): 81 to 115 s each on 16 vCPUs (AMD EPYC, Intel Xeon).", "rev-vdW-DF2 force constants of an adsorbate by finite differences in our DFT code (103 atoms): 98 s on 16 vCPUs (AMD EPYC)."]}